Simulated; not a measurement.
{"formula": "PuCoSn", "space_group": "P-62m", "property": "Bader charges", "method": {"name": "r²SCAN, with Bader's analysis of the density", "program": "our DFT code", "known_error": "In our tests on over 100 crystals, our DFT code's and VASP's mean charges of an element differed by 0.01 e in the median, and by about 0.3 e at most, in perchlorates, where our DFT code's match a calculation with all the electrons."}, "notes": ["Sites are numbered by element in the order of the structure's list, and are given only where an element's atoms differ by 0.05 e or more.", "A Bader charge is not an oxidation state: in a salt it's usually smaller, and in an alloy it also counts how the atoms share the space.", "Our own script averages the atoms' charges, and gives any maximum of the density on a bond between two like atoms of a non-metal or metalloid to those atoms.", "Electrons between the atoms, as in an electride, count as an atom's unless the density has a maximum there.", "The values leave out spin–orbit coupling.", "The remaining notes are on the crystal's structure and ground state.", "r²SCAN puts the magnetic metals Cr, Fe and Co too low in energy beside many of their compounds, so one that has been made can seem unstable, most of all where that element is among its competing phases.", "A partly filled 5f shell has several states in r²SCAN, and a calculation can end in one that is up to 0.1 eV per atom above the lowest, with another gap and another ranking of the magnetic orders. In our tests, r²SCAN's volumes for metals with moments on plutonium ran from 6% too small to 10% too large.", "The ground state's moments on plutonium are the spins alone, without the orbital moments that spin–orbit coupling brings. The real moments on plutonium, and their order, may be quite different, and in many such metals they vanish.", "DFT can miss strong correlation in the 5f bands of plutonium, so the real states at the Fermi level may be quite different.", "r²SCAN can give a metal moments that are too large, or that the real one lacks, and can choose the wrong order."], "caution": "The crystal's structure or ground state is in some doubt; see the notes after the results.", "values": {"mean_charges_e": {"Pu": 1.1, "Co": -0.71, "Sn": -0.39}, "charges_of_unlike_sites_e": {"Co1": -0.63, "Co2": -0.75}, "mean_basin_volumes_Å3": {"Pu": 21.3, "Co": 16.7, "Sn": 22.6}}, "structure": {"cell": {"a": 7.353, "c": 3.878}, "sites": [["Pu", "3f", 0.414, 0, 0], ["Co", "1a", 0, 0, 0], ["Co", "2d", "1/3", "2/3", 0.5], ["Sn", "3g", 0.7517, 0, 0.5]], "relaxed_in": "r²SCAN", "starting_structure": "a calculated one from the Open Quantum Materials Database"}, "ground_state": {"method": "r²SCAN", "program": "our DFT code", "energy_above_hull_meV_per_atom": 98, "magnetic_order": "ferrimagnetic"}, "notes_on_the_results": {"notes": ["The remaining notes are on the crystal's structure and ground state.", "The search of magnetic orders also led to another form, with space group Amm2 and 20.22 Å³ per atom, which is 12 meV per atom lower, and which the energy above the hull doesn't count.", "Spin–orbit coupling takes the ground state's density of states at the Fermi level from 1.18 to 0.85 per eV per atom. So large a change may come from a sharp peak, and is then unreliable."]}, "run_times": {"this_property": ["Our DFT code, r²SCAN single point with Bader charges (9 atoms, 637 k-points, spin-polarised): 4.1 min on 4 vCPUs (Intel Xeon)."]}}